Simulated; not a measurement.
{"formula": "C14H10N2", "space_group": "P2_1/c", "property": "effective masses", "method": {"name": "r²SCAN+rVV10 without spin–orbit coupling or phonons, as the bare bands' conductivity masses, averaged over each edge's carriers at 300 K", "program": "The DFT code and BoltzTraP2 26.3.1"}, "notes": ["A carrier's mass is the harmonic mean over directions.", "The distance to the next band is the least at one k-point, among the states within 0.1 eV of the edge.", "Values are capped at 50 mₑ. A heavier mass is only rough, and the interpolation's noise can make it far too light.", "Coordinates of k are in the reciprocal axes of the conventional cell.", "The remaining notes are on the crystal's structure and ground state.", "In a crystal of molecules, the gap in r²SCAN+rVV10 was typically 35 to 45% narrower than by G₀W₀ in our tests."], "structure": {"cell": {"a": 10.517, "b": 5.505, "c": 8.071, "beta": 98.69}, "sites": [["C", "4e", 0.0086, 0.1054, 0.0479], ["C", "4e", 0.1326, 0.0988, 0.1462], ["C", "4e", 0.1874, 0.6264, 0.602], ["C", "4e", 0.2051, 0.2514, 0.263], ["C", "4e", 0.3112, 0.6946, 0.672], ["C", "4e", 0.3278, 0.1803, 0.3339], ["C", "4e", 0.3801, 0.5404, 0.7886], ["H", "4e", 0.1192, 0.598, 0.9266], ["H", "4e", 0.1664, 0.0762, 0.796], ["H", "4e", 0.3514, 0.6353, 0.1373], ["H", "4e", 0.384, 0.2015, 0.9247], ["H", "4e", 0.4761, 0.5937, 0.8453], ["N", "4e", 0.1, 0.7485, 0.487]], "relaxed_in": "r²SCAN+rVV10", "starting_structure": "a measured one from the Crystallography Open Database"}, "values": {"electron_mass_mₑ": 3.8, "electron_masses_by_direction_mₑ": {"along b": 1.7, "along c": 5.5, "normal to the bc plane": "over 50"}, "electron_density_of_states_mass_mₑ": 8.7, "effective_density_of_conduction_states_at_300_K_per_cm3": 6.4e+20, "conduction_bottom_at": "near k = (0, 0.36, 0)", "distance_to_the_next_conduction_band_eV": 0.0, "hole_mass_mₑ": 6.2, "hole_masses_by_direction_mₑ": {"at 18° from the normal to the bc plane": 4.5, "at 18° from c": 6.5, "along b": 9.7}, "hole_density_of_states_mass_mₑ": 10, "effective_density_of_valence_states_at_300_K_per_cm3": 8.4e+20, "valence_top_at": "Γ", "distance_to_the_next_valence_band_eV": 0.0}, "ground_state": {"method": "r²SCAN+rVV10", "program": "dft", "energy_above_hull_meV_per_atom": 171, "magnetic_order": "none"}, "notes_on_the_results": {"notes": ["Electrons, whose edge lies at a point near k = (0, 0.36, 0): 1.72 mₑ along b, 5.55 along c and 53 normal to the bc plane, with a harmonic mean of 3.84. Their density-of-states mass, with all bands and valleys, is 8.68 mₑ. At the edge's own wavevector, the next band lies 0.29 eV higher. Among the states within 0.1 eV of the edge, that vertical distance falls to zero.", "The remaining notes are on the crystal's structure and ground state.", "Its volume ends 7% smaller than in the measured structure from which it began. The calculation leaves out thermal and zero-point expansion."], "on_the_method": {"known_error": "We have no test on crystals of molecules or on bands as narrow as its electrons' and holes', whose masses depend strongly on the functional, and whose real carriers often hop as small polarons."}}, "run_times": {"this_property": ["r²SCAN+rVV10 single point with band energies, 7 runs (52 atoms, 24 k-points): from 7 s (bands at 2 k-points) to 58 s (bands at 320 k-points) on 16 vCPUs (Intel Xeon), summing to 3.2 min.", "BoltzTraP2, band interpolation and Boltzmann transport (52 atoms, 5 bands, 789 irreducible k-points): 17 s on 4 vCPUs (AMD EPYC).", "Together these used 53 vCPU-minutes."]}}